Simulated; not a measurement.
{"formula": "Y7ScO12", "space_group": "C2/c", "property": "vacancy", "of": {"defect": "O vacancy", "site": ["O", "8f", 0.1262, 0.364, 0.0338], "charge": 0}, "method": {"name": "r²SCAN supercell, relaxed in a fixed cell", "program": "dft", "known_error": "In 25 pure metals the vacancy's energy was 0.3 eV from the measured one on average and up to 1.1 eV off, and O's in twelve oxides 0.8 eV and up to 1.9; no alloy or metallic compound was checked, and of magnetic compounds only two oxides, whose O vacancies were 0.3 and 0.9 eV too high."}, "notes": ["It is in a supercell of 80 atoms that repeats every 10.5 Å.", "In the compound the chemical potential of O is at most its element's, and wherever it is lower, the vacancy costs less by as much.", "Only the neutral defect was calculated, though in a crystal with a gap a charged one may cost less.", "An element's sites are numbered in the order in which the structure lists them.", "The remaining notes are on the crystal's structure and ground state.", "The gap in r²SCAN is typically 20 to 30% too narrow, by our tests."], "structure": {"cell": {"a": 14.833, "b": 10.518, "c": 10.51, "beta": 134.84}, "sites": [["Y", "4a", 0, 0, 0], ["Y", "4e", 0, 0.2203, 0.25], ["Y", "4e", 0, 0.7117, 0.25], ["Y", "8f", 0.216, 0.2514, 0.7176], ["Y", "8f", 0.2461, 0.4981, 0.5302], ["Sc", "4b", 0, 0.5, 0], ["O", "8f", 0.0903, 0.3738, 0.4571], ["O", "8f", 0.1003, 0.1314, 0.7436], ["O", "8f", 0.1262, 0.364, 0.0338], ["O", "8f", 0.1314, 0.1403, 0.2296], ["O", "8f", 0.1356, 0.41, 0.7628], ["O", "8f", 0.1408, 0.1008, 0.5104]], "relaxed_in": "r²SCAN", "starting_structure": "an ordered model of a disordered alloy, made by putting other elements into a structure from the Materials Project or the Crystallography Open Database and relaxing it with the learned potential PET-OMat"}, "values": {"formation_energy_with_its_atom_put_in_its_element_eV": 6.89, "the_same_with_no_atom_moved_eV": 7.05, "element_as": "O₂ molecules", "change_of_net_moment_muB": 0.0}, "ground_state": {"method": "r²SCAN", "program": "dft", "energy_above_hull_meV_per_atom": 14, "magnetic_order": "none"}, "notes_on_the_results": {"notes": ["Of the sites that DFT relaxed, the cheapest is O3.", "Relaxing moves the nearest atoms: 1 Sc by 0.11 Å outwards; 3 Y by 0.05 Å outwards on average.", "The crystal's gap in r²SCAN is 4.53 eV, and the vacancy leaves 2.0 electrons in it, about 3.3 eV above the valence band.", "A learned potential (PET-OMat) gave DFT its first guesses, and found no other low minimum by pushing the atoms around this vacancy. Also relaxed: O5, 0.05 eV higher (its largest move is Sc's 0.10 Å and its highest filled level lies about 3.3 eV above the valence band); O2, 0.10 eV higher (its largest move is Y's 0.09 Å and its highest filled level lies about 3.2 eV above the valence band); O1, 0.10 eV higher (its largest move is Sc's 0.08 Å and its highest filled level lies about 3.4 eV above the valence band); O6, 0.14 eV higher; O4, 0.18 eV higher."]}, "run_times": {"this_property": ["The learned potential PET-OMat, relaxations of a supercell with a vacancy (79 atoms, 6 defect positions): 2.8 min on 16 vCPUs (AMD EPYC).", "r²SCAN relaxation in a fixed cell, 7 runs (4 k-points): from 22 s (80 atoms, 5 steps) to 40 s (79 atoms, 7 steps) on 16 vCPUs (AMD EPYC), summing to 3.3 min.", "r²SCAN single point, 24 runs: from 11 s (79 atoms, 4 k-points) to 1.8 min (79 atoms, 4 k-points, spin-polarised) on 16 vCPUs (AMD EPYC), summing to 22 min.", "r²SCAN single point (40 atoms, 2×2×2 k-mesh): 21 s on 4 vCPUs (AMD EPYC).", "Together these used 7.6 vCPU-hours.", "Its runs, timed or not, include those on the perfect crystal, but not any shared ones behind its element's energy."]}}